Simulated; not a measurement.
{"formula": "Cu2HgO4", "space_group": "I4_1/a", "property": "Seebeck coefficient against doping and temperature", "of": {"carriers": "holes"}, "method": {"name": "Boltzmann equation at a constant relaxation time, on r²SCAN's bands with spin–orbit coupling", "program": "The DFT code and BoltzTraP2 26.3.1", "known_error": "In our tests on 18 doped crystals with gaps under 1 eV in r²SCAN, it missed 76 measured coefficients by 24 μV/K in the median, and nine in ten by under 100."}, "notes": ["BoltzTraP2 interpolated the bands from 103 k-points that symmetry leaves distinct, and misses further points near the edges by about 1 meV.", "The undoped values hang on the gap, and the coefficient above all on the assumption that electrons and holes have the same relaxation time. At 300 K they hold only for a perfect crystal, since a real one's defects can outnumber so few carriers.", "Each mass is that of one parabolic band with as many holes and the same conductivity or Seebeck coefficient. Those are of the holes alone, and count the undoped crystal's own among them.", "The values without an axis are for grains of all orientations side by side.", "While one sign of carrier conducts, the coefficient depends on how the relaxation time changes with energy, and not on its length. The second set of values has scattering in proportion to the density of states, which in doped crystals missed measurements by more, nearly always falling short, and sometimes had the wrong sign.", "Doping only moves the Fermi level in the static crystal's bands, which is crude at 10²¹ per cm³. Phonon drag and polarons are left out, and whether the crystal can be so doped or so heated isn't calculated."], "caution": "Some of these results are doubtful; see the notes after them.", "values": {"net_doping_per_cm3": [1e+18, 1e+19, 1e+20, 1e+21], "seebeck_coefficient_microvolt_per_K": {"300 K": [671, 477, 286, 134], "600 K": [-266, -8, 376, 209], "900 K": [-226, -212, -4, 247]}, "seebeck_coefficient_with_scattering_by_density_of_states_microvolt_per_K": {"300 K": [575, 385, 194, 42], "600 K": [-391, -285, 252, 127], "900 K": [-298, -298, -243, 146]}, "seebeck_coefficient_by_axis_microvolt_per_K": {"a": {"300 K": [670, 478, 287, 133], "600 K": [-342, -129, 364, 208], "900 K": [-269, -260, -91, 246]}, "c": {"300 K": [672, 476, 285, 136], "600 K": [-23, 254, 389, 210], "900 K": [-79, -53, 182, 249]}}, "conductivity_over_relaxation_time_1e18_per_ohm_m_s": {"300 K": [0.0067, 0.067, 0.65, 5.2], "600 K": [0.14, 0.11, 0.43, 3.8], "900 K": [1.0, 0.99, 0.79, 3.0]}, "conductivity_over_relaxation_time_by_axis_1e18_per_ohm_m_s": {"a": {"300 K": [0.0055, 0.054, 0.53, 4.3], "600 K": [0.16, 0.12, 0.35, 3.0], "900 K": [1.2, 1.1, 0.81, 2.5]}, "c": {"300 K": [0.0093, 0.092, 0.89, 7.1], "600 K": [0.098, 0.11, 0.59, 5.2], "900 K": [0.71, 0.69, 0.76, 4.1]}}, "undoped_seebeck_coefficient_microvolt_per_K": {"300 K": -425, "600 K": -289, "900 K": -228}, "undoped_seebeck_coefficient_with_scattering_by_density_of_states_microvolt_per_K": {"300 K": -617, "600 K": -396, "900 K": -298}, "undoped_seebeck_coefficient_by_axis_microvolt_per_K": {"a": {"300 K": -560, "600 K": -358, "900 K": -270}, "c": {"300 K": -30, "600 K": -60, "900 K": -82}}, "undoped_conductivity_over_relaxation_time_1e18_per_ohm_m_s": {"300 K": 0.00068, "600 K": 0.14, "900 K": 1.0}, "undoped_conductivity_over_relaxation_time_by_axis_1e18_per_ohm_m_s": {"a": {"300 K": 0.00076, "600 K": 0.16, "900 K": 1.2}, "c": {"300 K": 0.00051, "600 K": 0.098, "900 K": 0.71}}, "undoped_carriers_of_each_sign_per_cm3": {"300 K": 2.5e+16, "600 K": 6.7e+18, "900 K": 5.6e+19}, "fermi_level_below_the_valence_band_top_eV": {"300 K": [-0.14, -0.08, -0.01, 0.07], "600 K": [-0.25, -0.22, -0.11, 0.02], "900 K": [-0.27, -0.27, -0.21, -0.04]}, "conductivity_mass_in_electron_masses": {"300 K": [4.2, 4.2, 4.3, 5.4], "600 K": [6.6, 6.6, 6.7, 7.5], "900 K": [8.8, 8.8, 8.9, 9.4]}, "seebeck_mass_in_electron_masses": {"300 K": [4.1, 4.1, 4.2, 5.2], "600 K": [5.0, 5.0, 5.0, 5.2], "900 K": [5.3, 5.3, 5.3, 5.3]}, "highest_power_factor_over_relaxation_time_1e10_W_per_m_K2_s": {"300 K": 9.4, "600 K": 16, "900 K": 19}, "doping_at_that_power_factor_per_cm3": {"300 K": 1e+21, "600 K": 1e+21, "900 K": 1e+21}, "seebeck_coefficient_at_that_power_factor_microvolt_per_K": {"300 K": 134, "600 K": 209, "900 K": 247}, "gap_of_these_bands_eV": 0.44}, "structure": {"origin_choice": 2, "cell": {"a": 5.762, "c": 9.348}, "sites": [["Cu", "8c", 0, 0, 0], ["Hg", "4b", 0, 0.25, 0.625], ["O", "16f", 0.1367, 0.0211, 0.824]], "relaxed_in": "r²SCAN", "starting_structure": "a calculated one, made by putting other elements into a structure from the Materials Project or the Crystallography Open Database and relaxing it with the learned potential PET-OMat"}, "ground_state": {"method": "r²SCAN", "program": "dft", "energy_above_hull_meV_per_atom": 0, "magnetic_order": "none"}, "notes_on_the_results": {"notes": ["The undoped crystal's own electrons and holes change the coefficient by 10 μV/K or more up to 10²⁰ per cm³ at 600 K and up to 10²¹ at 900 K, and the second set's often at heavier doping and lower temperature too. Those values, of which some even have their sign reversed, hang on the gap, and on giving electrons and holes the same relaxation time. r²SCAN usually makes a gap too narrow. HSE06 gives these bands a gap of 1.58 eV.", "The bands have a gap of 0.44 eV, against a gap of 0.46 eV without spin–orbit coupling.", "Within 0.3 eV of their top, the valence bands have maxima at Γ (one valley) and at a point near k = (0.27, 0.23, 0) (one valley, 0.24 eV lower). Here k is in the reciprocal axes of the conventional cell. Valleys with a barrier of under 15 meV between them count as one.", "The highest power factor is sought among the dopings of 10¹⁷ to 10²¹ per cm³ that give the coefficient the carriers' own sign, and leave the Fermi level within 0.5 eV of the gap. At 300, 600 and 900 K it is still rising at one of those limits.", "The remaining notes are on the crystal's structure and ground state.", "Learned potentials relaxed some other structures of this formula and put them higher, and DFT didn't calculate them, so one may still be lower.", "In r²SCAN, a gap as narrow as this crystal's is often half the real one, or less."]}, "run_times": {"this_property": ["r²SCAN+SOC single point with band energies, 2 runs (14 atoms, 5×5×5 k-mesh): 15 s (bands at 39 k-points) and 23 s (bands at 96 k-points) on 16 vCPUs (AMD EPYC).", "BoltzTraP2, band interpolation and Boltzmann transport (14 atoms, 11 bands, 103 irreducible k-points): 3 s on 4 vCPUs (AMD EPYC).", "BoltzTraP2, band interpolation and search for valleys (14 atoms, 11 bands, 103 irreducible k-points): 2 s on 4 vCPUs (AMD EPYC).", "Together these used 10 vCPU-minutes."]}}